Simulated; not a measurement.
{"formula": "CaAu4Zn6", "space_group": "P-6m2", "property": "electric field gradients and quadrupole couplings", "method": {"name": "r²SCAN", "program": "dft", "known_error": "These runs use's own PAW data, which differ from the ground state's."}, "notes": ["The gradients are for atoms at rest. Vzz is the tensor's principal value of largest size. A coupling is the size of eQVzz/h, for the isotope's tabulated quadrupole moment Q (Stone, IAEA, INDC(NDS)-0833, 2021). A site's number counts its element's sites in the structure's order.", "Spin–orbit coupling is left out, which can move the gradients at and beside Au. In our tests it moved some heavy elements' by next to nothing, and Bi's in Bi₂Se₃ by over half."], "caution": "Some of these results are doubtful; see the notes after them.", "values": {"sites": {"Ca": {"Vzz_1e21_V_per_m2": -1.33, "asymmetry": 0.0, "isotope": "43Ca", "quadrupole_coupling_size_MHz": 1.31, "highest_NQR_line_MHz": 0.28}, "Au1": {"Vzz_1e21_V_per_m2": -14.0, "asymmetry": 0.0, "Vzz_axis": "along c", "isotope": "197Au", "quadrupole_coupling_size_MHz": 185, "highest_NQR_line_MHz": 92.7}, "Au2": {"Vzz_1e21_V_per_m2": 2.79, "asymmetry": 0.72, "Vzz_axis": "along c", "isotope": "197Au", "quadrupole_coupling_size_MHz": 36.9, "highest_NQR_line_MHz": 20.0}, "Zn1": {"Vzz_1e21_V_per_m2": -1.58, "asymmetry": 0.15, "isotope": "67Zn", "quadrupole_coupling_size_MHz": 4.66, "highest_NQR_line_MHz": 1.39}, "Zn2": {"Vzz_1e21_V_per_m2": -2.59, "asymmetry": 0.92, "isotope": "67Zn", "quadrupole_coupling_size_MHz": 7.64, "highest_NQR_line_MHz": 2.05}}}, "structure": {"cell": {"a": 7.37, "c": 4.152}, "sites": [["Ca", "1a", 0, 0, 0], ["Au", "1c", "1/3", "2/3", 0], ["Au", "3k", 0.803, 0.197, 0.5], ["Zn", "3j", 0.5381, 0.4619, 0], ["Zn", "3k", 0.2044, 0.7956, 0.5]], "relaxed_in": "r²SCAN", "starting_structure": "a calculated one from the Alexandria database"}, "ground_state": {"method": "r²SCAN", "program": "dft", "energy_above_hull_meV_per_atom": 4, "magnetic_order": "none"}, "notes_on_the_results": {"notes": ["At Au2, a coarser mesh of k-points changes the gradient by 15%.", "By Löwdin's projections in the DFT code, Au1's d orbitals hold 9.77 electrons, and dxy + dx²−y² − (dxz + dyz)/2 − dz² is +0.01, with z along the axis of Vzz; Au2's d orbitals hold 9.76 electrons, and dxy + dx²−y² − (dxz + dyz)/2 − dz² is 0.00, with z along the axis of Vzz. These counts move charge from anions to cations, so they compare only between sites with like neighbours, and to about 0.03 electron. A positive imbalance makes Vzz more positive, but uneven p orbitals, which aren't counted, often outweigh it.", "The gradient at Au1 and Au2 is less sure than the known error says. Those of linear gold(I) were 11 to 38% too small, and those of square-planar gold(III) up to 1.9 mm/s off, most of all where the measured one is near zero.", "At Ca, Zn1 and Zn2, a coarser mesh of k-points may change the gradient by up to a quarter, or by 0.04 × 10²¹ V/m² where it is small.", "Where the asymmetry is near 1, Vzz's sign and axis say little."]}, "run_times": {"this_property": ["r²SCAN single point with electric field gradients (11 atoms, 1,215 k-points): 1.8 min on 4 vCPUs (Intel Xeon).", "r²SCAN single point with electric field gradients on a coarser k-mesh as a check (11 atoms, 588 k-points): 17 s on 4 vCPUs (Intel Xeon).", "r²SCAN single point (11 atoms, 588 k-points): 56 s on 4 vCPUs (AMD EPYC).", "Together these used 12 vCPU-minutes."]}}